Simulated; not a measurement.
{"formula": "TlAgF4", "space_group": "Cmmm", "property": "band gap", "method": {"name": "HSE06, without phonons or spin–orbit coupling, but for the values that name the coupling", "program": "dft", "known_error": "In our tests on 80 compounds of Cu or Ag, HSE06 missed the measured gap by 0.35 eV on average, and was usually too narrow."}, "notes": ["The change that spin–orbit coupling makes to the gap is from HSE06 made self-consistent with it.", "In our tests on five halides of Tl or Pb, HSE06's gap with the coupling was 0.4 to 1.0 eV narrower than the measured one.", "Coordinates of k are in the reciprocal axes of the conventional cell."], "structure": {"cell": {"a": 7.401, "b": 7.581, "c": 3.573}, "sites": [["Tl", "2a", 0, 0, 0], ["Ag", "2c", 0.5, 0, 0.5], ["F", "4g", 0.2834, 0, 0], ["F", "4j", 0, 0.1825, 0.5]], "relaxed_in": "r²SCAN", "starting_structure": "a calculated one, made by putting other elements into a structure from the Materials Project or the Crystallography Open Database and relaxing it with the learned potential PET-OMat"}, "values": {"band_gap_eV": 1.44, "gap_type": "direct", "valence_top_at": "Γ", "conduction_bottom_at": "Γ", "least_direct_gap_eV": 1.44, "band_gap_with_spin_orbit_eV": 1.4, "least_direct_gap_with_spin_orbit_eV": 1.4}, "ground_state": {"method": "r²SCAN", "program": "dft", "energy_above_hull_meV_per_atom": 44, "band_gap_eV": 0.21, "band_gap_with_spin_orbit_eV": 0.2, "magnetic_order": "none"}, "notes_on_the_results": {"notes": ["The valence bands are as high at the zone-boundary point k = (0, 1, 0), to within 0.01 eV.", "The coupling changes the ground state's gap by at most a third, and on average narrows its direct gaps by under a third of the least one, so the bands are taken not to be inverted by it.", "The remaining notes are on the crystal's structure and ground state.", "Another structure of this formula, one from Alexandria in space group Pnc2, lies 12 meV per atom below the crystal."]}, "run_times": {"this_property": ["HSE06 single point with band energies (6 atoms, 200 k-points, bands at 4 k-points): 17 s on 16 vCPUs (Intel Xeon).", "HSE06+SOC single point with band energies (6 atoms, 200 k-points, bands at 1 k-point): 33 s on 16 vCPUs (AMD EPYC).", "Together these used 13 vCPU-minutes."]}}